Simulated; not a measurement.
{"step": "MoO2F2* → MoOF2* + O*", "covered_by": "CH3*, 8 in the cell, or 7.1 a nm²", "face": "Mo(110)", "about": "Part of a network of reactions for the thermal atomic layer deposition of Mo on itself. The slab was cut from the crystal at rev-vdW-DF2's lattice (a = 3.149 Å), and is 6.7 Å thick, with its lowest 50% of atoms held. In rev-vdW-DF2's tests of this slab with Cl, CO and an adatom, a finer k-mesh than the energies' moved an energy of adsorption by up to 0.03 eV (1.5%), a wider cell (where the site was the same) by 0.02 eV (0.8%), and more held layers by 0.02 eV (0.9%), where the percentages are of those energies' mean size. ", "method": "Plane-wave PAW DFT in our DFT code. rev-vdW-DF2 made the structures and vibrations, from starts that learned potentials proposed, and r²SCAN+rVV10, optB88-vdW and RPBE are single points on those structures. optB88-vdW is close kin to rev-vdW-DF2, so their agreement shows little. RPBE has no dispersion, so it binds large fragments too weakly, to the slab and to each other. A star marks what is adsorbed. Energies are electronic, with no zero-point energy unless they say so. PET-MAD ran with D3 dispersion. The slab is Mo64, with its lowest 32 atoms held, in a cell of 1.12 nm² by 22.5 Å, with a dipole correction. Its k-mesh is 2×2 shifted for structures and 3×3 for energies, which are extrapolated from a Gaussian smearing of 0.2 eV. Each energy had a search for lower electronic states. rev-vdW-DF2's also tested for a magnet, and the other methods have spin only where it found one. In a bond or a structure the slab's atoms are marked (s) and the layer's (l), and z is from the slab's highest atom under the layer alone. Atoms count as bonded within 1.22 times the sum of their covalent radii plus 0.1 Å, and hollows of different stacking aren't told apart. Wavenumbers are with the slab held still, so by the reduced mass the stretch of a bond to one of its atoms is too low, by up to about half where that atom is much the lighter. The layer is held still too, so the stretch of a heavy atom's bond to one of its light atoms can be several times too low. The layer's copies are spectators, and whatever the equation names is added to them. Every structure has that same count, which stay whole on the slab but are arranged anew, and its energy is taken against the layer alone, as its own search arranged it, which needn't be the lowest way. What is added can squeeze the spectators into the rest of a small cell, which can cost more than on a wide face at this coverage. Only a metal atom that is added, bare or in a complex, may bond to spectators, and not if one of its ligands is their like. Any other bond to one counts as another species, and so as another step. Whether such a layer would form, or last at a process's temperature, isn't tested here. Each reactant and product is at its lowest found, in a cell of its own with the whole layer. But MoO2F2* was sought by landing the free molecule, so a lower form may lie behind a barrier. A path may pass through such a form, and the values still count from the given one.", "the_layer_alone_in_rev-vdW-DF2": {"copies_by_their_bonds": {"C to 2 Mo; H to 1 Mo": 3, "C to 3 Mo": 3, "C to 2 Mo": 2}}, "search": "The learned potential PET-MAD began 18 scans and 40 guesses with the bonds half made, tried tops in 96 further arrangements of the spectators, and refined the lowest. A further search put DFT's top on the clean face among the spectators. DFT tried only the lowest few paths, and a lower one may exist. Moves between sites, of the spectators too, are taken to be faster than the step.", "known_errors": ["Against 15 barriers of small molecules on Ru, Rh, Ir and NiAl, derived from measurements (three are those of functionals that match molecular beams, one of them RPBE), the mean absolute error was 0.41 eV (46% of the mean size) in rev-vdW-DF2, 0.50 (55%) in r²SCAN+rVV10, 0.35 (39%) in optB88-vdW and 0.16 (18%) in RPBE. On average rev-vdW-DF2 put the 7 from the gas 0.56 eV (77%) too low, the 5 splittings on the surface 0.29 eV (31%) too low and the 3 recombinations 0.28 eV (22%) too high. In rev-vdW-DF2, 29 differences between them of over 0.2 eV (0.87 on average) were 58% off, and 86% had the right sign. So rev-vdW-DF2 missed our pass mark (0.2 eV and 25%, with differences under 50% off and 85% right in sign). RPBE met it. Trends between faces are barely tested. No measured case had a halogen, a precursor or a large ligand, or was on Mo or a silicide.", "In all 26 whole reactions that were checked against tabulated enthalpies (of metal halides, carbonyls and RuO₄), all four methods put the way from the gaseous precursor to the film too far uphill, by a mean 1.6 to 1.9 eV a molecule (47% to 57% of the mean size). Their spread doesn't show this error, and how it's shared among the steps is unknown.", "That check is of clean faces. Among spectators only two values were checked, water's binding among O on Ru and CO's barrier to burning among O on Rh (with 0.44 of a layer, against the measured 0.5), and the mean absolute error was 0.18 eV (20% of the mean size) in rev-vdW-DF2, 0.33 (37%) in r²SCAN+rVV10, 0.18 (21%) in optB88-vdW and 0.27 (30%) in RPBE. These are too few for a pass.", "A lower arrangement may exist. A fragment that is no step's reactant has seldom had such a start.", "Of 161 random states and tops on covered faces, a search twice as long from another seed found one lower by over 0.1 eV for 29 (18%), by 1.12 eV at most, and only a higher one for 25. It found one for 1 of the 2 that had none.", "In 14 random cases with no spin in the narrower cells, VASP's r²SCAN+rVV10 gave the saddles' heights over their two ends within 0.008 eV of this program's on average (1.0% of their mean size), and 0.04 eV at worst."], "outcome": "The top is a saddle that was converged on DFT's forces, with a negative curvature along its mode. DFT relaxations from its two sides gave the structures before and after it. Those could stop at 0.05 eV/Å, so either may be a shelf and no true minimum.", "top_above_the_reactants_eV": {"covered": {"rev-vdW-DF2": 0.85, "r²SCAN+rVV10": 0.92, "optB88-vdW": 0.77, "RPBE": 0.77, "range": "0.15 eV, 18% of their mean size (0.15 eV without RPBE)"}, "clean": {"rev-vdW-DF2": 0.22, "r²SCAN+rVV10": 0.19, "optB88-vdW": 0.18, "RPBE": 0.19}}, "top_above_the_free_molecule_eV": {"covered": {"rev-vdW-DF2": -2.17, "r²SCAN+rVV10": -2.66, "optB88-vdW": -2.23, "RPBE": -0.03, "range": "2.63 eV, 148% of their mean size (0.49 eV without RPBE)", "signs": "too near zero to tell"}, "clean": {"rev-vdW-DF2": -3.84, "r²SCAN+rVV10": -4.35, "optB88-vdW": -3.9, "RPBE": -2.32}}, "rise_of_the_top_from_the_clean_face_eV": {"rev-vdW-DF2": 1.66, "r²SCAN+rVV10": 1.69, "optB88-vdW": 1.67, "RPBE": 2.3, "range": "0.64 eV, 35% of their mean size (0.03 eV without RPBE)", "signs": "agree"}, "entrance": "PET-MAD pressed the molecule through the layer onto the slab and lifted it off in several ways, and DFT relaxed only the highest point of the lowest one or two, with the height of its centre held and springs that keep its bonds from stretching far, which can raise it. A point whose layer then moved by over 0.8 Å is passed over, so the easiest way in may be lower. It lay 4.9 Å from the slab, and at -0.21 eV against the free molecule in rev-vdW-DF2. So no clear barrier over the gas was seen, but the potential may hide one further in.", "rates": {"about": "By transition-state theory, at kT/h over the highest in free energy of the top and the two sides, with no tunnelling, diffusion or count of equivalent paths. Where two fragments meet, a constant is per site, and is to be multiplied by both coverages. The adsorbate's atoms vibrate harmonically on a rigid slab, with imaginary modes and those under 50 cm⁻¹ raised to that, which understates the entropy of what is loosely bound. They leave out the layer's own vibrations and the entropy of its arrangements. The products apart have no energy here, so no rise to them is counted.", "°C": [200, 300, 400], "forward": {"rev-vdW-DF2_zero_point_change_to_the_top_eV": -0.03, "rev-vdW-DF2_prefactor_over_the_top_at_300_°C_per_s": "1.2e+13", "log10_rate_constant_per_s": {"rev-vdW-DF2": [4.4, 5.9, 7.0], "r²SCAN+rVV10": [3.6, 5.3, 6.5], "optB88-vdW": [5.2, 6.6, 7.6], "RPBE": [5.3, 6.7, 7.7], "range": [1.7, 1.4, 1.2], "range_without_RPBE": [1.6, 1.3, 1.1]}}, "from_the_gas": {"about": "Of an ideal gas that is trapped at every collision, and then either leaves or takes this step, on 15 sites a nm². It assumes a free way to where the path begins, which may be a ready hole in the layer, so the real chance may be orders of magnitude lower.", "collisions_per_site_and_s_at_10_Pa": [6300.0, 5700.0, 5300.0], "log10_chance_per_collision_if_the_way_in_is_free": {"rev-vdW-DF2": [0.0, 0.0, 0.0], "r²SCAN+rVV10": [0.0, 0.0, 0.0], "optB88-vdW": [0.0, 0.0, 0.0], "RPBE": [-5.5, -5.4, -5.3], "range": [5.5, 5.4, 5.3], "range_without_RPBE": [0.0, 0.0, 0.0]}}}, "in_rev-vdW-DF2": {"apart": {"MoO2F2*": "Mo to 4 Mo; O to 3 Mo (×2)"}, "along_the_path": {"before": {"eV_against_the_top_on_the_structures_mesh": -0.86, "parting_Mo1–O4_Å": 2.06, "bonded": "Mo to 4 Mo; O to 3 Mo (×2)"}, "top": {"eV_against_the_top_on_the_structures_mesh": 0.0, "parting_Mo1–O4_Å": 2.67, "bonded": "Mo to 4 Mo; O to 3 Mo (×2)"}, "after": {"eV_against_the_top_on_the_structures_mesh": -0.14, "parting_Mo1–O4_Å": 3.29, "bonded": "Mo to 4 Mo; O to 3 Mo (×2)"}}, "at_the_top": {"bonds_to_the_slab_Å": {"Mo1–Mo(s)": [2.56, 2.62, 2.89, 3.15], "O4–Mo(s)": [1.98, 2.18, 2.21], "O5–Mo(s)": [2.04, 2.13, 2.22]}, "own_bonds_Å": {"Mo1–F2": 1.94, "Mo1–F3": 1.9, "Mo1–O5": 2.1}, "bader_charge_e": -2.2, "bader_charges_e": {"Mo1": 1.28, "F2": -0.65, "F3": -0.65, "O4": -1.08, "O5": -1.1}, "work_function_eV": {"the_layer_alone": 3.7, "with_it": 4.65}, "wavenumbers_cm-1": "103i 81 112 131 162 165 207 244 344 366 395 514 526 541 589", "to_the_nearest_spectators_Å": ["F2–H(l) 2.04", "O4–H(l) 2.08", "F3–H(l) 2.16"], "structure_Å": "Mo1 0.00 0.00 1.88; F2 1.51 -0.23 3.08; F3 -0.83 1.10 3.19; O4 -2.52 0.44 1.08; O5 0.58 -1.89 1.18; Mo(s) -0.63 -1.18 -0.30; Mo(s) -1.39 1.49 -0.17; Mo(s) 2.19 -1.21 -0.04; Mo(s) 1.27 1.35 0.02; Mo(s) -3.38 -1.30 0.11; Mo(s) -4.09 1.47 -0.07; Mo(s) 0.38 -3.73 -0.06; H(l) 2.58 -1.80 2.33; H(l) -3.99 -0.26 2.37; H(l) -1.35 3.03 2.37"}}, "doubts": ["Some of these results are doubtful; see the notes after them."], "notes_on_the_results": {"doubts": ["On PET-MAD 37 of 112 starts of MoO2F2* on the clean face broke up, so it may split as it lands. Its state is only the lowest that stayed whole."]}, "run_times": ["a search for a fragment's layers with the learned potential PET-MAD (128 atoms): 2,259 s on 16 vCPUs (AMD EPYC).", "anneals by molecular dynamics, and relaxations with a learned potential, and not DFT (96 atoms): 105 s on one shared H100.", "relaxations with a learned potential, and not DFT (96 atoms): 1 s on one shared H100.", "rev-vdW-DF2 relaxation of a slab in our DFT code, 5 runs (96 atoms): 73 to 165 s each on 16 vCPUs (AMD EPYC).", "rev-vdW-DF2 single point on a slab in our DFT code, with a search for lower electronic states, 4 runs (96 to 101 atoms): 28 to 398 s each on 16 vCPUs (AMD EPYC).", "a search for a fragment's poses with the learned potential PET-MAD (69 atoms): 888 s on 16 vCPUs (AMD EPYC).", "a search for a step's saddles with the learned potential PET-MAD, 3 runs (69 to 101 atoms): 551 to 2,191 s each on 16 vCPUs (AMD EPYC).", "a search for a fragment's poses among spectators with the learned potential PET-MAD (101 atoms): 798 s on 16 vCPUs (AMD EPYC).", "rev-vdW-DF2 search for a saddle and its ends in our DFT code, with the learned potential PET-MAD choosing the steps, 3 runs (101 atoms): 275 to 2,770 s each on 16 vCPUs (AMD EPYC, Intel Xeon).", "r²SCAN+rVV10 single point on a slab in our DFT code, with a search for lower electronic states, 2 runs (96 to 101 atoms): 223 to 263 s each on 16 vCPUs (AMD EPYC).", "optB88-vdW single point on a slab in our DFT code, with a search for lower electronic states, 2 runs (96 to 101 atoms): 227 to 234 s each on 16 vCPUs (Intel Xeon).", "RPBE single point on a slab in our DFT code, with a search for lower electronic states, 2 runs (96 to 101 atoms): 56 to 133 s each on 16 vCPUs (AMD EPYC, Intel Xeon).", "rev-vdW-DF2 force constants of an adsorbate by finite differences in our DFT code (101 atoms): 500 s on 16 vCPUs (Intel Xeon)."]}